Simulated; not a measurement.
{"formula": "BaLa2ZnO5", "space_group": "I4/mcm", "property": "point defect", "of": {"defect": "Zn vacancy"}, "method": {"name": "HSE06 supercell at one k-point, with the atoms held where r²SCAN left them after a search in PBEsol, and corrected for its size", "program": "VASP 6.6.1, with our DFT code for the band gap and the permittivities, and pydefect 0.10.1 for the correction", "known_error": "This sort of defect wasn't checked systematically, but donors' levels deeper than 0.1 eV were 0.3 eV from measured ones on average, and anion vacancies' 0.5 eV."}, "notes": ["Charges from +2 to −2 were calculated, in a supercell of 72 atoms whose images lie 9.8 Å apart. There, at one mean-value k-point, away from Γ, VASP relaxed 29 defect structures with PBEsol, and then, with r²SCAN, the best at each charge that the defect held. A relaxation stops, often at its first step in the second functional, once it is predicted to gain under 4 meV more in the first or 8 meV in the second, and that gain is counted. One that runs out of steps may have up to 50 meV left. The size correction (after Kumagai and Oba) uses a static permittivity of 25 to 34 by axis.", "The remaining notes are on the crystal's structure and ground state.", "The gap in r²SCAN is typically 20 to 30% too narrow, by our tests."], "caution": "Some of these results are doubtful; see the notes after them.", "values": {"stable_charges": null, "transition_levels": null}, "structure": {"cell": {"a": 6.905, "c": 11.588}, "sites": [["Ba", "4a", 0, 0, 0.25], ["La", "8h", 0.1747, 0.6747, 0], ["Zn", "4b", 0, 0.5, 0.25], ["O", "4c", 0, 0, 0], ["O", "16l", 0.1452, 0.6452, 0.3661]], "relaxed_in": "r²SCAN", "starting_structure": "a measured one from the Crystallography Open Database"}, "ground_state": {"method": "r²SCAN", "program": "our DFT code", "energy_above_hull_meV_per_atom": 0, "magnetic_order": "none"}, "notes_on_the_results": {"notes": ["VASP then ran HSE06 on five of the defect's structures and on the perfect cell, with the atoms held. Those are the states that were stable in r²SCAN or might become so, and the hybrid hasn't tested any other charge. The valence-band top is the perfect cell's highest level, moved by r²SCAN's step from its k-point to the true top, and the gap of 4.7 eV is HSE06's by our DFT code.", "Its levels in HSE06 aren't settled, since not every run finished soundly.", "Counting from the valence-band top, the study from r²SCAN's energies, in the same gap, has (+2/0) unsettled at 0.81 eV; (0/−2) at 0.99 eV.", "These further numbers aren't settled. By HSE06's own states, at +2, 0, −1 and −2, the metastable (−1/−2) lies 0.77 eV above the valence-band top, (+2/0) lies 0.88 eV above the valence-band top and (0/−2) lies 1.08 eV above the valence-band top."]}, "run_times": {"this_property": ["Our DFT code, r²SCAN single point (18 atoms, 32 k-points): 10 s on 4 vCPUs (AMD EPYC).", "Our DFT code, HSE06 single point with band energies (18 atoms, 16 k-points, bands at 1 k-point): 37 s on 16 vCPUs (AMD EPYC).", "Our DFT code, r²SCAN single point with band energies (18 atoms, 75 k-points, bands at 4 k-points): 11 s on 4 vCPUs (AMD EPYC).", "Our DFT code, r²SCAN DFPT Γ-point phonons, permittivity and Born charges with their ground state (18 atoms, 32 k-points, further k-points of its own for the field's response): 23 s on 16 vCPUs (AMD EPYC).", "pydefect, finite-size charge corrections, 35 runs: 1 to 4 s each on 4 vCPUs, summing to 85 s.", "Its runs, timed or not, include those on the perfect crystal, and the semilocal search for the defect's structures."]}}